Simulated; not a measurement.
{"formula": "MgCoTeO6", "space_group": "P-31c", "property": "infrared spectrum", "method": {"name": "r²SCAN+U (U = 2.3 eV on Co), from the harmonic vibrations at Γ and the Born charges, with those charges from Berry phases, and with the electronic permittivity in HSE06", "program": "dft", "known_error": "In our tests of r²SCAN on 200 measured infrared and Raman lines of 41 crystals, half of the frequencies were within 1.6% and nine in ten within 7%, soft ones worst, but no intensity was compared with a measurement; none of those tests was on a magnet."}, "notes": ["In our tests HSE06's electronic permittivity was 5% below the measured one in MnO, and 7 to 25% below PBEsol+U's in four oxides.", "By symmetry, the optical modes are 3A1g + 8Eg, seen in Raman spectra alone; 5A2u + 9Eu, seen in infrared spectra alone; and 4A1u + 5A2g, seen in neither.", "Only a few kinds of bond are examined in naming a mode's motion, so it may also stretch others.", "The magnetic order has less symmetry than the atoms, and the modes are averaged over its domains, so any splitting that it causes is left out.", "The lines are at their harmonic, transverse frequencies. Stability away from Γ wasn't calculated. Intensities are areas, averaged over directions and for a mole of the formula as it's written. A relative one has the largest as 100, and is null where symmetry forbids the line. Brackets give the direction of the field that is absorbed. Only the main shares of the kinetic energy are given.", "The values leave out spin–orbit coupling.", "The remaining notes are on the crystal's structure and ground state.", "In our tests on oxides, the gap in r²SCAN with a U missed measured ones by 0.5 eV on average, and was about as often too wide as too narrow.", "r²SCAN+U can choose the wrong magnetic order, or give one to a crystal that really has none."], "structure": {"cell": {"a": 4.929, "c": 9.02}, "sites": [["Mg", "2b", 0, 0, 0], ["Co", "2c", "1/3", "2/3", 0.25], ["Te", "2d", "2/3", "1/3", 0.25], ["O", "12i", 0.0084, 0.3584, 0.1358]], "relaxed_in": "r²SCAN+U (U = 2.3 eV on Co)", "starting_structure": "a calculated one from the Alexandria database"}, "values": {"infrared_active_lines": 14, "strongest_line_cm-1": 450, "its_intensity_km_per_mol": 2511, "total_intensity_km_per_mol": 6379, "highest_polar_longitudinal_frequency_cm-1": 749, "lines": [{"frequency_cm-1": 87, "symmetry": "Eg", "relative_intensity": null, "raman_active": true, "kinetic_energy": "Te 50%, O 31%, Co 20%"}, {"frequency_cm-1": 137, "symmetry": "A2g", "relative_intensity": null, "raman_active": false, "kinetic_energy": "Te 69%, O 22%"}, {"frequency_cm-1": 203, "symmetry": "A2u (∥ c)", "relative_intensity": 3, "raman_active": false, "kinetic_energy": "Te 37%, Co 37%, O 24%"}, {"frequency_cm-1": 209, "symmetry": "A2g", "relative_intensity": null, "raman_active": false, "kinetic_energy": "Co 62%, Te 19%, O 19%"}, {"frequency_cm-1": 225, "symmetry": "Eu (⊥ c)", "relative_intensity": 0, "raman_active": false, "kinetic_energy": "O 82%"}, {"frequency_cm-1": 241, "symmetry": "Eu (⊥ c)", "relative_intensity": 0, "raman_active": false, "kinetic_energy": "Mg 88%"}, {"frequency_cm-1": 255, "symmetry": "A2u (∥ c)", "relative_intensity": 11, "raman_active": false, "kinetic_energy": "Mg 61%, O 25%"}, {"frequency_cm-1": 270, "symmetry": "Eu (⊥ c)", "relative_intensity": 13, "raman_active": false, "kinetic_energy": "Mg 86%"}, {"frequency_cm-1": 279, "symmetry": "Eg", "relative_intensity": null, "raman_active": true, "kinetic_energy": "O 80%"}, {"frequency_cm-1": 323, "symmetry": "A2u (∥ c)", "relative_intensity": 4, "raman_active": false, "kinetic_energy": "O 57%, Mg 28%"}, {"frequency_cm-1": 325, "symmetry": "A2g", "relative_intensity": null, "raman_active": false, "kinetic_energy": "O 93%"}, {"frequency_cm-1": 330, "symmetry": "A1u", "relative_intensity": null, "raman_active": false, "kinetic_energy": "Mg 92%"}, {"frequency_cm-1": 339, "symmetry": "Eu (⊥ c)", "relative_intensity": 21, "raman_active": false, "kinetic_energy": "O 60%, Te 24%"}, {"frequency_cm-1": 353, "symmetry": "Eg", "relative_intensity": null, "raman_active": true, "kinetic_energy": "O 58%, Te 30%"}, {"frequency_cm-1": 403, "symmetry": "A1u", "relative_intensity": null, "raman_active": false, "kinetic_energy": "O 96%"}, {"frequency_cm-1": 404, "symmetry": "Eu (⊥ c)", "relative_intensity": 0, "raman_active": false, "kinetic_energy": "O 47%, Co 43%"}, {"frequency_cm-1": 416, "symmetry": "Eg", "relative_intensity": null, "raman_active": true, "kinetic_energy": "O 59%, Co 39%"}, {"frequency_cm-1": 424, "symmetry": "A1g", "relative_intensity": null, "raman_active": true, "kinetic_energy": "O 100%"}, {"frequency_cm-1": 450, "symmetry": "Eu (⊥ c)", "relative_intensity": 100, "raman_active": false, "kinetic_energy": "O 86%", "motion": "stretches Co–O"}, {"frequency_cm-1": 466, "symmetry": "Eg", "relative_intensity": null, "raman_active": true, "kinetic_energy": "O 94%", "motion": "stretches Co–O"}, {"frequency_cm-1": 536, "symmetry": "Eg", "relative_intensity": null, "raman_active": true, "kinetic_energy": "O 97%", "motion": "stretches Co–O"}, {"frequency_cm-1": 538, "symmetry": "Eu (⊥ c)", "relative_intensity": 52, "raman_active": false, "kinetic_energy": "O 93%", "motion": "stretches Co–O"}, {"frequency_cm-1": 568, "symmetry": "A2g", "relative_intensity": null, "raman_active": false, "kinetic_energy": "O 91%", "motion": "stretches Co–O and Te–O"}, {"frequency_cm-1": 574, "symmetry": "A2u (∥ c)", "relative_intensity": 6, "raman_active": false, "kinetic_energy": "O 85%", "motion": "stretches Co–O"}, {"frequency_cm-1": 610, "symmetry": "A1g", "relative_intensity": null, "raman_active": true, "kinetic_energy": "O 100%", "motion": "stretches Co–O"}, {"frequency_cm-1": 618, "symmetry": "A1u", "relative_intensity": null, "raman_active": false, "kinetic_energy": "O 99%", "motion": "stretches Co–O"}, {"frequency_cm-1": 622, "symmetry": "Eg", "relative_intensity": null, "raman_active": true, "kinetic_energy": "O 88%", "motion": "stretches Te–O"}, {"frequency_cm-1": 628, "symmetry": "Eu (⊥ c)", "relative_intensity": 11, "raman_active": false, "kinetic_energy": "O 93%", "motion": "stretches Te–O"}, {"frequency_cm-1": 641, "symmetry": "A2u (∥ c)", "relative_intensity": 19, "raman_active": false, "kinetic_energy": "O 77%", "motion": "stretches Te–O"}, {"frequency_cm-1": 696, "symmetry": "Eg", "relative_intensity": null, "raman_active": true, "kinetic_energy": "O 94%", "motion": "stretches Te–O"}, {"frequency_cm-1": 706, "symmetry": "Eu (⊥ c)", "relative_intensity": 13, "raman_active": false, "kinetic_energy": "O 94%", "motion": "stretches Te–O"}, {"frequency_cm-1": 708, "symmetry": "A1g", "relative_intensity": null, "raman_active": true, "kinetic_energy": "O 100%", "motion": "stretches Te–O"}, {"frequency_cm-1": 709, "symmetry": "A1u", "relative_intensity": null, "raman_active": false, "kinetic_energy": "O 98%", "motion": "stretches Te–O"}, {"frequency_cm-1": 712, "symmetry": "A2g", "relative_intensity": null, "raman_active": false, "kinetic_energy": "O 76%", "motion": "stretches Te–O and Co–O"}]}, "ground_state": {"method": "r²SCAN+U", "program": "dft", "energy_above_hull_meV_per_atom": 46, "magnetic_order": "antiferromagnetic"}, "notes_on_the_results": {"notes": ["The Born charges, as means over directions and each element's atoms, are 2.59 for Mg, 3.27 for Co, 4.90 for Te and −1.79 for O. A line's dipole needn't follow from the mean Born charges, since their principal values run from 1.82 to 4.00 for Co, from 2.45 to 6.13 for Te and from −2.93 to −0.89 for O."]}, "run_times": {"this_property": ["r²SCAN+U finite-difference Γ-point phonons with their ground state (36 atoms, 60 k-points, spin-polarised): 27 min on 16 vCPUs (AMD EPYC).", "r²SCAN+U single point with Berry-phase polarisation, 28 runs (36 atoms, 160 k-points, spin-polarised): 37 s to 3.1 min each on 16 vCPUs, summing to 68 min.", "HSE06 single point (36 atoms, 24 k-points, spin-polarised): 19 min on 16 vCPUs (AMD EPYC).", "HSE06 DFPT permittivity and Born charges with their ground state (36 atoms, 24 k-points, further k-points of its own for the field's response, spin-polarised): 21 min on 32 vCPUs (AMD EPYC).", "Together these used 42 vCPU-hours."]}}